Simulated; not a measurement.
{"formula": "C7H16N2O4", "space_group": "P2_1", "property": "orbital make-up of the electronic states", "method": {"name": "r²SCAN+rVV10, with Löwdin's projections of the states", "program": "our DFT code", "known_error": "In our tests on 61 crystals, our DFT code and VASP agreed within 0.05 eV on a centre and 1 point on a share nine times in ten, but another choice of orbitals often changes a share by 10 to 60% of itself, and typically moves a centre by 0.1 eV, or by 0.3 for an early metal's d and 0.7 for a metal's p."}, "notes": ["Our DFT code projects the states on free atoms' orbitals, made orthogonal by Löwdin's method, and our own script averages over energy, so counts and shares are approximate.", "A shell's centre is the mean energy of the middle 80% of its filled states, over all its element's atoms, and its marks are the means around their 10% and 90% points. Its count includes its share of the bonds, so a formally empty shell has one too.", "What a shell has below the lowest energy that is counted, as in the 2s bands of N, O and F, is left out, so its count can be short.", "Energies are from the valence-band top, and states are counted down to −12 eV. A shell may have gaps between its marks, so its centre is a mean and needn't be a level. Weight in a distant band can pull a mark far out, and the centre too.", "The shares of the highest filled and the lowest empty state are means over any states that are degenerate with them. Those within 0.3 eV can differ, since a flatter band nearby can outweigh that state.", "The rest of the states lies in shells that aren't named, such as most elements' outer s, or in no orbital, as between the atoms.", "The remaining notes are on the crystal's structure and ground state.", "In a crystal of molecules, the gap in r²SCAN+rVV10 was typically 35 to 45% narrower than by G₀W₀ in our tests."], "structure": {"cell": {"a": 5.367, "b": 7.443, "c": 11.79, "beta": 92.54}, "sites": [["C", "2a", 0.1036, 0, 0.1891], ["C", "2a", 0.1365, 0.7505, 0.725], ["C", "2a", 0.1157, 0.1595, 0.2702], ["C", "2a", 0.3596, 0.2213, 0.9333], ["C", "2a", 0.3397, 0.6709, 0.4319], ["C", "2a", 0.3627, 0.9284, 0.167], ["C", "2a", 0.3678, 0.7708, 0.084], ["H", "2a", -0.0156, 0.9894, 0.657], ["H", "2a", -0.0119, 0.8943, 0.2245], ["H", "2a", 0.0144, 0.0414, 0.1081], ["H", "2a", 0.0434, 0.625, 0.128], ["H", "2a", 0.1111, 0.8547, 0.5608], ["H", "2a", 0.198, 0.8025, 0.8081], ["H", "2a", 0.1786, 0.1152, 0.3555], ["H", "2a", 0.2772, 0.6566, 0.6966], ["H", "2a", 0.2524, 0.2568, 0.2414], ["H", "2a", 0.2965, 0.9764, 0.6502], ["H", "2a", 0.273, 0.808, 0.0036], ["H", "2a", 0.2747, 0.4972, 0.0822], ["H", "2a", 0.3045, 0.5885, 0.2123], ["H", "2a", 0.4588, 0.8869, 0.2469], ["H", "2a", 0.4735, 0.0367, 0.1317], ["H", "2a", 0.5081, 0.2163, 0.5075], ["O", "2a", 0.1288, 0.7402, 0.439], ["O", "2a", 0.245, 0.306, 0.0066], ["O", "2a", 0.267, 0.1025, 0.868], ["O", "2a", 0.3951, 0.5521, 0.3609], ["N", "2a", 0.1304, 0.904, 0.6443], ["N", "2a", 0.2391, 0.6121, 0.1299]], "relaxed_in": "r²SCAN+rVV10", "starting_structure": "a measured one from the Crystallography Open Database"}, "values": {"filled_shells": {"C 2p": {"electrons_per_atom": 2.6, "centre_eV": -4.78, "lower_mark_eV": -8.5, "upper_mark_eV": -2.3}, "H 1s": {"electrons_per_atom": 0.6, "centre_eV": -5.44, "lower_mark_eV": -9.3, "upper_mark_eV": -2.1}, "O 2p": {"electrons_per_atom": 4.7, "centre_eV": -2.68, "lower_mark_eV": -6.7, "upper_mark_eV": -0.4}, "N 2p": {"electrons_per_atom": 3.9, "centre_eV": -6.83, "lower_mark_eV": -8.8, "upper_mark_eV": -3.3}}, "shares_within_0.3_eV_of_the_valence_band_top_percent": {"O 2p": 80, "C 2p": 11, "N 2p": 5, "H 1s": 1, "the rest": 3}, "shares_within_0.3_eV_of_the_conduction_band_bottom_percent": {"C 2p": 50, "O 2p": 31, "H 1s": 5, "the rest": 13}, "shares_of_the_highest_filled_state_percent": {"O 2p": 78, "C 2p": 12, "N 2p": 6, "H 1s": 1, "the rest": 3}, "shares_of_the_lowest_empty_state_percent": {"C 2p": 48, "O 2p": 30, "H 1s": 7, "the rest": 16}}, "ground_state": {"method": "r²SCAN+rVV10", "program": "our DFT code", "energy_above_hull_meV_per_atom": 88, "magnetic_order": "none"}, "run_times": {"this_property": ["Our DFT code, r²SCAN+rVV10 single point with density of states (58 atoms, 60 k-points, 440-point k-mesh for the density of states): 3.6 min on 16 vCPUs (Intel Xeon)."]}}